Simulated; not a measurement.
{"formula": "Sc5Co2Ni", "space_group": "I4/mcm", "property": "magnetic ground state among collinear orders", "method": {"name": "r²SCAN", "program": "dft", "known_error": "On metals of V to Ni other than oxides and halides in our tests, it told rightly whether a magnet has a net moment or is an antiferromagnet in 82 of 96, made strong magnets' net moments 14% too large on average, and gave moments to 13 of 22 that have no magnetic order. Its competing phases and elements may have used any of our builds. Put on one zero, their energies agreed within 0.13 meV per atom in nine of ten, but about one magnetic run in fifty ended in another state."}, "notes": ["The moments are spins alone, and a site's is that within a sphere whose radius is about 0.4 of its atom's shortest bond.", "A label such as Sc1 counts that element's sites, in the structure's order.", "The polarisation is averaged over about 0.1 eV.", "Moments that are too large can reverse the polarisation's sign, as they do in iron.", "r²SCAN puts the magnetic metals Cr, Fe and Co too low in energy beside many of their compounds, so one that has been made can seem unstable, most of all where that element is among its competing phases.", "In our tests r²SCAN made most magnetic metals' net moments too large, a few by over half. A weak moment can be several times too large, and even a large one may not be real."], "caution": "Some of these results are doubtful; see the notes after them.", "values": {"magnetic_order": "ferrimagnetic", "kind_of_order_is_decided_in_this_method": true, "net_moment_μB_per_formula_unit": 0.31, "magnetisation_T": 0.025, "site_moments_μB": {"Sc1": 0.17, "Sc2": 0.17, "Co": -0.7, "Ni": -0.05}, "spin_polarisation_at_fermi_level_percent": 22, "list_of_orders": [{"order": "parallel spins on Co", "energy_meV_per_magnetic_atom": 0}, {"order": "spins opposed in none of the Co–Co pairs at 3.73 Å and all at 6.90 Å", "energy_meV_per_magnetic_atom": 5.7}, {"order": "spins opposed in half of the Co–Co pairs at 3.73 Å and all at 6.90 Å", "energy_meV_per_magnetic_atom": 6.6}, {"order": "spins opposed in half of the Co–Co pairs at 3.73 Å and none at 6.90 Å", "energy_meV_per_magnetic_atom": 8.7}]}, "structure": {"cell": {"a": 6.575, "c": 13.462}, "sites": [["Sc", "4c", 0, 0, 0], ["Sc", "16l", 0.1779, 0.6779, 0.1449], ["Co", "8h", 0.3837, 0.8837, 0], ["Ni", "4a", 0, 0, 0.25]], "relaxed_in": "r²SCAN", "starting_structure": "a calculated one from the Alexandria database"}, "ground_state": {"method": "r²SCAN", "program": "dft", "energy_above_hull_meV_per_atom": 75}, "notes_on_the_results": {"notes": ["By their coarse meshes of k-points, the list's energies can be several meV off.", "The sites' moments are largely cancelled by an opposed spin that is spread over the other atoms and between them.", "This is the lowest state found from 12 collinear starts. The list's distances and energies, per Co, are from rougher runs with fewer k-points, on the structure relaxed from parallel spins. With the full k-points, and relaxed only where that promised a gain, the best other state whose large spins aren't parallel lies 4.4 meV per Co higher. The list leaves out the state without moments, which lies at +11.4."]}}